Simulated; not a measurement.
{"series": "Ions by the loss of NtBu from M(NtBu)Cl3, in the gas", "what_changes": "the central atom, M", "about": "These values are gathered from the members' own records, and the series may have further members that aren't given here. A pair of members is compared in the methods that have both. The methods disagree on it if two put it in opposite orders, each by more than any stated margin, and it's otherwise too close to tell if one is within that margin. Signs are counted likewise. A percentage is null where the mean size is within the margin. Agreement between methods doesn't show that they're right.", "quantities": [{"quantity": "the threshold at 0 K of dissociative attachment, with the electron on what is lost, in eV", "methods_and_checks": ["A threshold is the least energy that an electron has to bring for the parts at rest, with no barrier or resonance calculated, and a negative one means that the step gives out energy. Single points in PySCF, in a triple-zeta basis with diffuse functions (quadruple zeta for CCSD(T)), on ωB97X-D3(BJ) structures, with a shared spin–orbit shift and, unless the value is vertical, zero-point energy. A member may never have been made. Each ion has the lowest form that any start reached. Other isomers weren't searched for, and may lie lower. Thresholds of attachment aren't checked against measurements."], "members": [{"member": "e⁻ + V(NtBu)Cl3 → VCl3 + NtBu⁻", "note": "The double hybrid lies 1.07 eV outside the other functionals' range for this value. Either side may be wrong, as where one determinant describes a species badly.", "ωB97M-V": 3.17, "PBE0-D3(BJ)": 3.42, "r²SCAN-D4": 3.92, "B2GP-PLYP-D3(BJ)": 4.99}, {"member": "e⁻ + Nb(NtBu)Cl3 → NbCl3 + NtBu⁻", "note": "The double hybrid lies 0.60 eV outside the other functionals' range for this value. Either side may be wrong, as where one determinant describes a species badly.", "ωB97M-V": 5.18, "PBE0-D3(BJ)": 5.29, "r²SCAN-D4": 5.29, "B2GP-PLYP-D3(BJ)": 5.89}, {"member": "e⁻ + Ta(NtBu)Cl3 → TaCl3 + NtBu⁻", "note": "The methods disagree on the spin of TaCl3: the triplet is lower in PBE0-D3(BJ), by up to 0.03 eV. The relaxed TaCl3 is taken as the singlet in every method. In ωB97M-V, TaCl3 is a mixture of spins (⟨S²⟩ is 0.43, against 0.00 for a pure singlet), and no energy is corrected for that.", "ωB97M-V": 5.77, "PBE0-D3(BJ)": 5.97, "r²SCAN-D4": 5.85, "B2GP-PLYP-D3(BJ)": 6.4}], "agreement": {"margin": 0.05, "all methods": {"on_each_member's_sign": {"agree": 3, "disagree": 0}, "on_each_pair's_order": {"agree": 3, "disagree": 0}}, "PBE0-D3(BJ) against ωB97M-V": {"on_each_member's_sign": {"agree": 3, "disagree": 0}, "on_each_pair's_order": {"agree": 3, "disagree": 0}, "mean_difference": 0.187, "mean_absolute_difference_as_percent_of_the_mean_size": 4.0, "mean_absolute_difference_in_changes_between_members_as_percent_of_their_mean_size": 5.4}, "r²SCAN-D4 against ωB97M-V": {"on_each_member's_sign": {"agree": 3, "disagree": 0}, "on_each_pair's_order": {"agree": 3, "disagree": 0}, "mean_difference": 0.313, "mean_absolute_difference_as_percent_of_the_mean_size": 6.7, "mean_absolute_difference_in_changes_between_members_as_percent_of_their_mean_size": 25.8}, "B2GP-PLYP-D3(BJ) against ωB97M-V": {"on_each_member's_sign": {"agree": 3, "disagree": 0}, "on_each_pair's_order": {"agree": 3, "disagree": 0}, "mean_difference": 1.05, "mean_absolute_difference_as_percent_of_the_mean_size": 22.4, "mean_absolute_difference_in_changes_between_members_as_percent_of_their_mean_size": 45.8}}}, {"quantity": "the threshold at 0 K of dissociative ionisation, in eV", "methods_and_checks": ["A threshold is the least energy that an electron has to bring for the parts at rest, with no barrier or resonance calculated, and a negative one means that the step gives out energy. Single points in PySCF, in a triple-zeta basis with diffuse functions (quadruple zeta for CCSD(T)), on ωB97X-D3(BJ) structures, with a shared spin–orbit shift and, unless the value is vertical, zero-point energy. A member may never have been made. Each ion has the lowest form that any start reached. Other isomers weren't searched for, and may lie lower. The check that follows covers only the members that are marked as within it. On 16 measured thresholds of dissociative ionisation (of halomethanes, three hydrides and three carbonyls), ωB97M-V is off by a mean of 0.25 eV (2.1%), which passes the limit of 3% that was set beforehand, as do its trends."], "members": [{"member": "e⁻ + Nb(NtBu)Cl3 → NbCl3⁺ + NtBu + 2 e⁻", "ωB97M-V": 13.56, "PBE0-D3(BJ)": 13.5, "r²SCAN-D4": 13.44, "B2GP-PLYP-D3(BJ)": 14.04}, {"member": "e⁻ + Ta(NtBu)Cl3 → TaCl3⁺ + NtBu + 2 e⁻", "ωB97M-V": 13.74, "PBE0-D3(BJ)": 13.69, "r²SCAN-D4": 13.62, "B2GP-PLYP-D3(BJ)": 14.15}], "agreement": {"margin": 0.05, "all methods": {"on_each_member's_sign": {"agree": 2, "disagree": 0}, "on_each_pair's_order": {"agree": 1, "disagree": 0}}, "PBE0-D3(BJ) against ωB97M-V": {"on_each_member's_sign": {"agree": 2, "disagree": 0}, "on_each_pair's_order": {"agree": 1, "disagree": 0}, "mean_difference": -0.055, "mean_absolute_difference_as_percent_of_the_mean_size": 0.4, "mean_absolute_difference_in_changes_between_members_as_percent_of_their_mean_size": 5.6}, "r²SCAN-D4 against ωB97M-V": {"on_each_member's_sign": {"agree": 2, "disagree": 0}, "on_each_pair's_order": {"agree": 1, "disagree": 0}, "mean_difference": -0.12, "mean_absolute_difference_as_percent_of_the_mean_size": 0.9, "mean_absolute_difference_in_changes_between_members_as_percent_of_their_mean_size": 0.0}, "B2GP-PLYP-D3(BJ) against ωB97M-V": {"on_each_member's_sign": {"agree": 2, "disagree": 0}, "on_each_pair's_order": {"agree": 1, "disagree": 0}, "mean_difference": 0.445, "mean_absolute_difference_as_percent_of_the_mean_size": 3.3, "mean_absolute_difference_in_changes_between_members_as_percent_of_their_mean_size": 38.9}}}, {"quantity": "the threshold at 0 K of dissociative attachment, with the electron on what remains, in eV", "methods_and_checks": ["A threshold is the least energy that an electron has to bring for the parts at rest, with no barrier or resonance calculated, and a negative one means that the step gives out energy. Single points in PySCF, in a triple-zeta basis with diffuse functions (quadruple zeta for CCSD(T)), on ωB97X-D3(BJ) structures, with a shared spin–orbit shift and, unless the value is vertical, zero-point energy. A member may never have been made. Each ion has the lowest form that any start reached. Other isomers weren't searched for, and may lie lower. Thresholds of attachment aren't checked against measurements."], "members": [{"member": "e⁻ + Nb(NtBu)Cl3 → NbCl3⁻ + NtBu", "ωB97M-V": 3.29, "PBE0-D3(BJ)": 3.38, "r²SCAN-D4": 3.56, "B2GP-PLYP-D3(BJ)": 4.08}, {"member": "e⁻ + Ta(NtBu)Cl3 → TaCl3⁻ + NtBu", "note": "The doublet of TaCl3⁻ lies too close to its quartet to be sure of its spin.", "ωB97M-V": 4.78, "PBE0-D3(BJ)": 4.76, "r²SCAN-D4": 4.85, "B2GP-PLYP-D3(BJ)": 5.41}], "agreement": {"margin": 0.05, "all methods": {"on_each_member's_sign": {"agree": 2, "disagree": 0}, "on_each_pair's_order": {"agree": 1, "disagree": 0}}, "PBE0-D3(BJ) against ωB97M-V": {"on_each_member's_sign": {"agree": 2, "disagree": 0}, "on_each_pair's_order": {"agree": 1, "disagree": 0}, "mean_difference": 0.035, "mean_absolute_difference_as_percent_of_the_mean_size": 1.4, "mean_absolute_difference_in_changes_between_members_as_percent_of_their_mean_size": 7.4}, "r²SCAN-D4 against ωB97M-V": {"on_each_member's_sign": {"agree": 2, "disagree": 0}, "on_each_pair's_order": {"agree": 1, "disagree": 0}, "mean_difference": 0.17, "mean_absolute_difference_as_percent_of_the_mean_size": 4.2, "mean_absolute_difference_in_changes_between_members_as_percent_of_their_mean_size": 13.4}, "B2GP-PLYP-D3(BJ) against ωB97M-V": {"on_each_member's_sign": {"agree": 2, "disagree": 0}, "on_each_pair's_order": {"agree": 1, "disagree": 0}, "mean_difference": 0.71, "mean_absolute_difference_as_percent_of_the_mean_size": 17.6, "mean_absolute_difference_in_changes_between_members_as_percent_of_their_mean_size": 10.7}}}]}